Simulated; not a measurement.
{"series": "The ions of TiClₙ(OEt), in the gas", "what_changes": "the number of Cl ligands, n", "about": "These values are gathered from the members' own records, and the series may have further members that aren't given here. A pair of members is compared in the methods that have both. The methods disagree on it if two put it in opposite orders, each by more than any stated margin, and it's otherwise too close to tell if one is within that margin. Signs are counted likewise. A percentage is null where the mean size is within the margin. Agreement between methods doesn't show that they're right.", "quantities": [{"quantity": "the vertical ionisation energy, in eV", "methods_and_checks": ["Single points in PySCF, in a triple-zeta basis with diffuse functions (quadruple zeta for CCSD(T)), on ωB97X-D3(BJ) structures, with a shared spin–orbit shift and, unless the value is vertical, zero-point energy. A member may never have been made. The check that follows covers only the members that are marked as within it. On 24 measured vertical ionisation energies of transition metals' compounds (d⁰ and d¹⁰ halides and oxides, metallocenes and two carbonyls), ωB97M-V is off by a mean of 0.22 eV (2.3%), which passes the limit of 5% that was set beforehand, as do its trends."], "members": [{"member": "Ti(OEt)", "note": "The methods disagree on the spin of Ti(OEt): the doublet is lower in ωB97M-V, by up to 0.07 eV. The relaxed Ti(OEt) is taken as the quartet in every method.", "ωB97M-V": 6.15, "PBE0-D3(BJ)": 6.23, "r²SCAN-D4": 6.15, "B2GP-PLYP-D3(BJ)": 6.14, "CCSD(T)": 6.15}, {"member": "TiCl(OEt)", "ωB97M-V": 7.34, "PBE0-D3(BJ)": 7.32, "r²SCAN-D4": 7.27, "B2GP-PLYP-D3(BJ)": 7.29, "CCSD(T)": 7.35}, {"member": "TiCl2(OEt)", "note": "CCSD(T) is unsure, since its triples move it by 0.74 eV for this value.", "ωB97M-V": 8.55, "PBE0-D3(BJ)": 8.33, "r²SCAN-D4": 7.99, "B2GP-PLYP-D3(BJ)": 8.08, "CCSD(T)": 8.23}, {"member": "TiCl3(OEt)", "ωB97M-V": 11.16, "PBE0-D3(BJ)": 10.69, "r²SCAN-D4": 10.35, "B2GP-PLYP-D3(BJ)": 11.18, "CCSD(T)": 11.21}], "agreement": {"margin": 0.05, "all methods": {"on_each_member's_sign": {"agree": 4, "disagree": 0}, "on_each_pair's_order": {"agree": 6, "disagree": 0}}, "PBE0-D3(BJ) against ωB97M-V": {"on_each_member's_sign": {"agree": 4, "disagree": 0}, "on_each_pair's_order": {"agree": 6, "disagree": 0}, "mean_difference": -0.158, "mean_absolute_difference_as_percent_of_the_mean_size": 2.4, "mean_absolute_difference_in_changes_between_members_as_percent_of_their_mean_size": 11.4}, "r²SCAN-D4 against ωB97M-V": {"on_each_member's_sign": {"agree": 4, "disagree": 0}, "on_each_pair's_order": {"agree": 6, "disagree": 0}, "mean_difference": -0.36, "mean_absolute_difference_as_percent_of_the_mean_size": 4.3, "mean_absolute_difference_in_changes_between_members_as_percent_of_their_mean_size": 18.0}, "B2GP-PLYP-D3(BJ) against ωB97M-V": {"on_each_member's_sign": {"agree": 4, "disagree": 0}, "on_each_pair's_order": {"agree": 6, "disagree": 0}, "mean_difference": -0.128, "mean_absolute_difference_as_percent_of_the_mean_size": 1.7, "mean_absolute_difference_in_changes_between_members_as_percent_of_their_mean_size": 9.3}, "CCSD(T) against ωB97M-V": {"on_each_member's_sign": {"agree": 4, "disagree": 0}, "on_each_pair's_order": {"agree": 6, "disagree": 0}, "mean_difference": -0.065, "mean_absolute_difference_as_percent_of_the_mean_size": 1.1, "mean_absolute_difference_in_changes_between_members_as_percent_of_their_mean_size": 6.9}}}, {"quantity": "the adiabatic ionisation energy, in eV", "methods_and_checks": ["Single points in PySCF, in a triple-zeta basis with diffuse functions (quadruple zeta for CCSD(T)), on ωB97X-D3(BJ) structures, with a shared spin–orbit shift and, unless the value is vertical, zero-point energy. A member may never have been made. Each ion has the lowest form that any start reached. Other isomers weren't searched for, and may lie lower. The check that follows covers only the members that are marked as within it. On 23 measured adiabatic ionisation energies of transition metals' compounds (small oxides, carbonyls, Cp compounds and three monofluorides), ωB97M-V is off by a mean of 0.22 eV (2.9%), which passes the limit of 5% that was set beforehand, as do its trends."], "members": [{"member": "Ti(OEt)", "note": "The methods disagree on the spin of Ti(OEt): the doublet is lower in ωB97M-V, by up to 0.07 eV. The relaxed Ti(OEt) is taken as the quartet in every method.", "ωB97M-V": 5.97, "PBE0-D3(BJ)": 6.03, "r²SCAN-D4": 5.95, "B2GP-PLYP-D3(BJ)": 5.89, "CCSD(T)": 5.92}, {"member": "TiCl(OEt)", "ωB97M-V": 7.05, "PBE0-D3(BJ)": 7.03, "r²SCAN-D4": 6.95, "B2GP-PLYP-D3(BJ)": 7.02, "CCSD(T)": 7.08}, {"member": "TiCl2(OEt)", "note": "CCSD(T) is unsure, since its triples move it by 0.65 eV for this value.", "ωB97M-V": 8.22, "PBE0-D3(BJ)": 8.03, "r²SCAN-D4": 7.74, "B2GP-PLYP-D3(BJ)": 7.82, "CCSD(T)": 7.94}, {"member": "TiCl3(OEt)", "note": "In ωB97M-V the form found of TiCl3(OEt)⁺ lies 0.26 eV above TiCl3 and OEt⁺ (rearranged), so it's at best metastable, and a loose complex of those would be lower.", "ωB97M-V": 10.36, "PBE0-D3(BJ)": 10.17, "r²SCAN-D4": 10.03, "B2GP-PLYP-D3(BJ)": 10.46, "CCSD(T)": 10.57}], "agreement": {"margin": 0.05, "all methods": {"on_each_member's_sign": {"agree": 4, "disagree": 0}, "on_each_pair's_order": {"agree": 6, "disagree": 0}}, "PBE0-D3(BJ) against ωB97M-V": {"on_each_member's_sign": {"agree": 4, "disagree": 0}, "on_each_pair's_order": {"agree": 6, "disagree": 0}, "mean_difference": -0.085, "mean_absolute_difference_as_percent_of_the_mean_size": 1.5, "mean_absolute_difference_in_changes_between_members_as_percent_of_their_mean_size": 6.4}, "r²SCAN-D4 against ωB97M-V": {"on_each_member's_sign": {"agree": 4, "disagree": 0}, "on_each_pair's_order": {"agree": 6, "disagree": 0}, "mean_difference": -0.232, "mean_absolute_difference_as_percent_of_the_mean_size": 2.9, "mean_absolute_difference_in_changes_between_members_as_percent_of_their_mean_size": 11.2}, "B2GP-PLYP-D3(BJ) against ωB97M-V": {"on_each_member's_sign": {"agree": 4, "disagree": 0}, "on_each_pair's_order": {"agree": 6, "disagree": 0}, "mean_difference": -0.102, "mean_absolute_difference_as_percent_of_the_mean_size": 1.9, "mean_absolute_difference_in_changes_between_members_as_percent_of_their_mean_size": 10.8}, "CCSD(T) against ωB97M-V": {"on_each_member's_sign": {"agree": 4, "disagree": 0}, "on_each_pair's_order": {"agree": 6, "disagree": 0}, "mean_difference": -0.0225, "mean_absolute_difference_as_percent_of_the_mean_size": 1.8, "mean_absolute_difference_in_changes_between_members_as_percent_of_their_mean_size": 10.8}}}, {"quantity": "the adiabatic electron affinity, in eV", "methods_and_checks": ["Single points in PySCF, in a triple-zeta basis with diffuse functions (quadruple zeta for CCSD(T)), on ωB97X-D3(BJ) structures, with a shared spin–orbit shift and, unless the value is vertical, zero-point energy. A member may never have been made. Each ion has the lowest form that any start reached. Other isomers weren't searched for, and may lie lower. The check that follows covers only the members that are marked as within it. On 36 measured adiabatic electron affinities of transition metals' compounds (mostly oxides and carbonyls, with only two halides), ωB97M-V is off by a mean of 0.20 eV (9.8%), which passes the limit of 12% that was set beforehand, as do its trends."], "members": [{"member": "Ti(OEt)", "note": "The methods disagree on the spin of Ti(OEt): the doublet is lower in ωB97M-V, by up to 0.07 eV. The relaxed Ti(OEt) is taken as the quartet in every method.", "ωB97M-V": 0.78, "PBE0-D3(BJ)": 0.61, "r²SCAN-D4": 0.56, "B2GP-PLYP-D3(BJ)": 0.72, "CCSD(T)": 0.9}, {"member": "TiCl(OEt)", "note": "In the reference determinant of B2GP-PLYP-D3(BJ), TiCl(OEt)⁻ is a mixture of spins (⟨S²⟩ is 0.98, against 0.75 for a pure doublet), which makes B2GP-PLYP-D3(BJ) less sure.", "ωB97M-V": 0.96, "PBE0-D3(BJ)": 0.71, "r²SCAN-D4": 0.7, "B2GP-PLYP-D3(BJ)": 0.75, "CCSD(T)": 0.93}, {"member": "TiCl2(OEt)", "ωB97M-V": 1.38, "PBE0-D3(BJ)": 1.29, "r²SCAN-D4": 1.13, "B2GP-PLYP-D3(BJ)": 1.2, "CCSD(T)": 1.19}, {"member": "TiCl3(OEt)", "note": "ωB97M-V is 0.37 eV from CCSD(T) for this value, so the main value is unsure. CCSD(T) is unsure, since its triples move it by 0.61 eV for this value.", "ωB97M-V": 2.41, "PBE0-D3(BJ)": 2.13, "r²SCAN-D4": 1.77, "B2GP-PLYP-D3(BJ)": 1.96, "CCSD(T)": 2.04}], "agreement": {"margin": 0.05, "all methods": {"on_each_member's_sign": {"agree": 4, "disagree": 0}, "on_each_pair's_order": {"agree": 5, "disagree": 0, "too_close_to_tell": 1}}, "PBE0-D3(BJ) against ωB97M-V": {"on_each_member's_sign": {"agree": 4, "disagree": 0}, "on_each_pair's_order": {"agree": 6, "disagree": 0}, "mean_difference": -0.198, "mean_absolute_difference_as_percent_of_the_mean_size": 14.3, "mean_absolute_difference_in_changes_between_members_as_percent_of_their_mean_size": 12.2}, "r²SCAN-D4 against ωB97M-V": {"on_each_member's_sign": {"agree": 4, "disagree": 0}, "on_each_pair's_order": {"agree": 6, "disagree": 0}, "mean_difference": -0.343, "mean_absolute_difference_as_percent_of_the_mean_size": 24.8, "mean_absolute_difference_in_changes_between_members_as_percent_of_their_mean_size": 23.9}, "B2GP-PLYP-D3(BJ) against ωB97M-V": {"on_each_member's_sign": {"agree": 4, "disagree": 0}, "on_each_pair's_order": {"agree": 5, "disagree": 0, "too_close_to_tell": 1}, "mean_difference": -0.225, "mean_absolute_difference_as_percent_of_the_mean_size": 16.3, "mean_absolute_difference_in_changes_between_members_as_percent_of_their_mean_size": 22.6}, "CCSD(T) against ωB97M-V": {"on_each_member's_sign": {"agree": 4, "disagree": 0}, "on_each_pair's_order": {"agree": 5, "disagree": 0, "too_close_to_tell": 1}, "mean_difference": -0.117, "mean_absolute_difference_as_percent_of_the_mean_size": 12.8, "mean_absolute_difference_in_changes_between_members_as_percent_of_their_mean_size": 30.7}}}, {"quantity": "the peak of the total cross section for ionisation by electrons, in Å²", "methods_and_checks": ["The binary-encounter-Bethe (BEB) model, on PySCF's Hartree–Fock orbitals with its threshold moved to DFT's ionisation energy, or on G₀W₀'s levels from ωB97X-D3(BJ). Both have core potentials beyond Ne. On 1 measured peak cross section of a transition metal's compound, BEB on Hartree–Fock's levels is off by 0.30 Å² (2.0%), but that is too few to judge."], "members": [{"member": "Ti(OEt)", "note": "The methods disagree on the spin of Ti(OEt): the doublet is lower in ωB97M-V, by up to 0.07 eV. The relaxed Ti(OEt) is taken as the quartet in every method.", "BEB on Hartree–Fock's levels": 11.9, "BEB on G₀W₀'s levels": 13.3}, {"member": "TiCl(OEt)", "BEB on Hartree–Fock's levels": 13.5, "BEB on G₀W₀'s levels": 15.3}, {"member": "TiCl2(OEt)", "BEB on Hartree–Fock's levels": 15.7, "BEB on G₀W₀'s levels": 17.8}, {"member": "TiCl3(OEt)", "BEB on Hartree–Fock's levels": 18.3, "BEB on G₀W₀'s levels": 20.8}], "agreement": {"BEB on G₀W₀'s levels against BEB on Hartree–Fock's levels": {"on_each_member's_sign": {"agree": 4, "disagree": 0}, "on_each_pair's_order": {"agree": 6, "disagree": 0}, "mean_difference": 1.95, "mean_absolute_difference_as_percent_of_the_mean_size": 13.1, "mean_absolute_difference_in_changes_between_members_as_percent_of_their_mean_size": 16.8}}}, {"quantity": "the mean static electronic polarisability, in Å³", "methods_and_checks": ["ωB97M-V without its VV10 term, in PySCF, with all electrons in x2c-TZVPPall and diffuse functions. The polarisability is the electronic part alone, from the dipole in small static fields. The check that follows covers only the members that are marked as within it. On 16 measured polarisabilities (of hydrides, halides, three metallocenes and OsO4), ωB97M-V is off by a mean of 0.31 Å³ (3.6%), which passes the limit of 6% that was set beforehand, as do its trends."], "members": [{"member": "Ti(OEt)", "note": "The methods disagree on the spin of Ti(OEt): the doublet is lower in ωB97M-V, by up to 0.07 eV. The relaxed Ti(OEt) is taken as the quartet in every method.", "ωB97M-V": 19.2}, {"member": "TiCl(OEt)", "ωB97M-V": 13.0}, {"member": "TiCl2(OEt)", "ωB97M-V": 14.0}, {"member": "TiCl3(OEt)", "ωB97M-V": 16.4}]}]}